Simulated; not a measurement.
{"film": "amorphous SiBCN with 8% H", "guest": "V", "method": "Plane-wave PAW DFT in our DFT code, at Γ, in fixed periodic cells with one added atom of the guest. Many starts were proposed by a learned potential, and r²SCAN found every structure here, with a cutoff of 330 eV, coarse grids and a held total spin. Energies are single points at those structures, with a free spin and the program's search for lower electronic states, in r²SCAN, r²SCAN+rVV10 and PBEsol at 570 eV, and in HSE06 and DD-PBE0 at 510 eV. (The cutoffs are smooth, and the program's warnings quote their upper ends, 10% higher.) Another method may prefer another site, spin or path than r²SCAN's. DD-PBE0 is PBE0 with 1/ε∞ of exact exchange, here 0.27. A full shell with a wide gap was tested for a magnetic state only in r²SCAN. There is no spin–orbit coupling, and no thermal or zero-point term. A cell's highest filled and lowest empty Kohn–Sham levels are given where they lie at the guest, shifted for its images, which can put them outside the gap.", "cells": "The film is modelled by 5 periodic cells, with no surface, which were chosen from 12 for a low energy and a wide gap. Each was built from chosen groups, with no dangling bond, by Wooten, Winer and Weaire's bond switching on our own rough springs, at a chosen 2.3 g/cm³, so its chemistry is assumed, and a deposited film has more defects. The learned potential PET-MAD-S 1.6 then relaxed each, with or without a brief anneal, and kept whichever of 20 or more local disturbances lowered it, and r²SCAN+rVV10 relaxed it to zero stress. This record uses 3 of them. Once relaxed, the first has a threefold Si, a twofold B and two threefold C, and the second a twofold N.", "check_against_measurements": "We found no measured energy of solution or charge level to check these against. Ten ions' bonds in silica, two silicate glasses and As₂Se₃ were a mean of 3.7% from those in X-ray absorption, and mostly too long, which missed our mark of 3%. The measured ions have compensating charges nearby, which these lack, and six are in a glass of another composition.", "known_errors": "Cells scatter by a median 0.14 eV, and in 10 trials another seed's first search moved the stablest energy by a mean of 0.15 eV (each about 6% of a typical one), and at worst by 0.65 eV. In cells four times as large, 9 energies at charge +1 moved by a mean of 0.02 eV (about 1%), 16 at +2 by 0.10 eV (2%), and 10 at higher charges by 0.25 eV (5%), and at worst by 0.53 eV. About a tenth of charged sites have a potential that is centred away from the guest, and can be further off. VASP's r²SCAN, at the same structures, differed from 21 energies of solution by a mean of 0.04 eV (1.5%). A search twice as hard found a site over 0.1 eV lower for 16 of 81 charges, and ended that much higher for 3. Real films have rarer and deeper sites, and other defects, than a few small cells do, and their density may differ.", "film_alone": {"atoms_in_a_cell": {"Si": 28, "B": 24, "N": 54, "C": 8, "H": 10}, "density_g_per_cm3": 2.4, "r²SCAN_permittivity_at_Γ_as_a_median_of_three_cells": {"static": 6.78, "optical": 3.76}, "gap_at_Γ_eV": {"r²SCAN": 2.57, "r²SCAN+rVV10": 2.55, "PBEsol": 2.1, "HSE06": 3.32, "DD-PBE0": 4.23}, "flaws_summed_over_these_cells": {"Si with 3 bonds": 1, "Si with 5 bonds": 1, "B with 2 bonds": 1, "N with 4 bonds": 4, "C with 3 bonds": 2, "N with 2 bonds": 1, "B with 4 bonds": 2}}, "definitions": "An energy of solution is that of moving one atom from its own crystal (bcc V, relaxed in each semilocal method on a dense mesh), or from the vacuum, to the lowest site found in a cell. Any electrons go to or from the middle of that method's gap. A real contact sets another Fermi level, and each eV higher adds the charge × 1 eV, so a negative energy needn't mean that the metal dissolves. A charge is the whole cell's, and needn't be the guest's oxidation state. Its images are corrected by Kumagai and Oba's scheme. Charges from 0 to +4 were tried. A learned potential relaxed over 100 starts in a cell, in its voids and its bonds, and at each charge r²SCAN relaxed the lowest few and some others. The guest replaces no atom, so a slow reaction with the film could end lower. A charge has values only if r²SCAN leaves no loose electron, hole or spin in the film in at least half of the cells, though the film's own bonds may take up or give a pair of electrons. A level under 0 or over the gap lies in a band. Two of the film's atoms count as bonded up to 0.33 Å over their covalent radii's sum, unless both are Si, Ge, B or P and they share two or more N, O or C neighbours. A bond is listed as broken or made only if their distance also changes by over 0.5 Å, and a metal's contacts with metals, Si or Ge aren't listed.", "stablest_charge_at_mid-gap": {"r²SCAN": "0", "r²SCAN+rVV10": "0", "PBEsol": "0", "HSE06": "0", "DD-PBE0": "0"}, "its_mean_energy_of_solution_eV": {"from_its_crystal": {"r²SCAN": -1.72, "r²SCAN+rVV10": -1.79, "PBEsol": -1.01}, "from_the_free_atom": {"r²SCAN": -6.37, "r²SCAN+rVV10": -6.7, "PBEsol": -6.99, "HSE06": -5.82, "DD-PBE0": -5.79}}, "references'_moments_μB": {"the_free_atom": 5.0}, "mean_charge_levels_over_the_valence_edge_eV": {"r²SCAN": {"+4/+3": -0.85, "+3/+1": -0.33, "+1/0": 0.62}, "r²SCAN+rVV10": {"+4/+3": -0.86, "+3/+1": -0.32, "+1/0": 0.61}, "PBEsol": {"+4/+3": -0.88, "+3/+1": -0.24, "+1/0": 0.31}, "HSE06": {"+4/+3": -0.61, "+3/+1": 0.29, "+1/0": 1.2}, "DD-PBE0": {"+4/+3": -0.19, "+3/+1": 0.76, "+1/0": 1.68}}, "methods_agree_on": {"the_stablest_charge": true, "the_sign_from_its_crystal": true, "the_sign_from_the_free_atom": true}, "by_charge": {"0": {"mean_from_its_crystal_eV": {"r²SCAN": -1.72, "r²SCAN+rVV10": -1.79, "PBEsol": -1.01}, "mean_from_the_free_atom_eV": {"r²SCAN": -6.37, "r²SCAN+rVV10": -6.7, "PBEsol": -6.99, "HSE06": -5.82, "DD-PBE0": -5.79}, "r²SCAN_lowest_sites": {"cell 1": {"from_its_crystal_eV": -2.19, "film's_bonds_changed": {"broken": {"Si–N": 4, "B–C": 1}, "made": {"Si–C": 1, "Si–N": 2, "B–N": 1}}, "neighbours_Å": "N 1.99, N 2.03, N 2.12, N 2.25, Si 2.37, N 2.59", "guest's_Bader_charge_e": 1.54, "cell's_moment_μB": 1.0, "guest's_Hirshfeld_moment_μB": 1.15, "highest_filled_level": {"over_the_film's_valence_edge_eV": 1.14, "share_on_the_guest": 0.3}, "lowest_empty_level": {"over_the_film's_valence_edge_eV": 2.37, "share_on_the_guest": 0.67}}, "cell 2": {"film's_bonds_changed": {"broken": {"Si–N": 2, "B–N": 1}, "made": {"Si–N": 1, "Si–B": 1}}, "neighbours_Å": "N 1.99, N 2.10, N 2.38, N 2.41, N 2.50", "guest's_Bader_charge_e": 1.44, "cell's_moment_μB": 3.0, "guest's_Hirshfeld_moment_μB": 2.49, "highest_filled_level": {"over_the_film's_valence_edge_eV": 0.93, "share_on_the_guest": 0.61}, "lowest_empty_level": {"over_the_film's_valence_edge_eV": 2.45, "share_on_the_guest": 0.58}, "atoms_within_3.6_Å_of_the_guest_xyz": "N -1.29 -1.51 0.18; N 0.02 1.83 -1.02; N 1.02 -2.11 -0.37; N 0.19 0.38 2.38; N 0.45 -0.45 -2.41; B 0.58 2.50 0.10; B -0.46 -2.51 -0.38; Si 1.02 1.24 -2.28; H -0.45 -0.58 -2.84; H -1.72 2.05 -1.50; B 1.62 0.50 2.58; Si 1.46 -1.85 -2.04; B 2.98 -0.10 -1.05; B 1.70 -2.53 0.84; Si 2.47 1.95 0.58; Si 0.45 -1.30 2.91; C 3.24 0.18 0.45; N 2.63 1.14 -1.70; N 0.73 -2.64 1.94; Si -2.43 -1.96 1.32; B -2.76 1.24 1.76; N -1.73 2.17 2.22"}, "cell 3": {"from_its_crystal_eV": -1.41, "film's_bonds_changed": {"broken": {"Si–N": 2, "B–C": 2}, "made": {"Si–N": 1, "Si–B": 1, "B–N": 1}}, "neighbours_Å": "N 2.10, N 2.17, N 2.18, N 2.24, B 2.27, C 2.27, N 2.40", "guest's_Bader_charge_e": 1.42, "cell's_moment_μB": 3.0, "guest's_Hirshfeld_moment_μB": 2.42, "highest_filled_level": {"over_the_film's_valence_edge_eV": 0.47, "share_on_the_guest": 0.7}, "atoms_within_3.6_Å_of_the_guest_xyz": "N -2.06 0.33 0.15; N 1.74 -1.24 0.41; N 0.65 1.55 -1.38; N 0.29 -0.97 -2.00; B 0.60 -1.85 1.17; C -0.74 -2.11 0.44; H 1.58 1.50 -0.95; N -0.60 1.46 1.81; Si -2.13 -1.19 1.12; Si 1.58 -1.89 -1.28; Si -1.90 2.05 0.72; Si 0.87 0.50 -2.78; N -1.48 -0.70 2.72; Si -2.85 0.30 -1.39; B -1.63 0.76 2.76; B -0.33 -3.39 -0.30; N -1.20 3.22 -0.38; Si -1.08 -1.99 -2.65; Si 0.13 3.19 -1.49; N 0.68 -2.28 2.63; N -2.46 -1.08 -2.34; B 3.12 -1.60 0.72; B -0.29 -1.22 3.37"}}}, "+3": {"mean_from_its_crystal_eV": {"r²SCAN": 2.17, "r²SCAN+rVV10": 2.07, "PBEsol": 2.32}, "mean_from_the_free_atom_eV": {"r²SCAN": -2.48, "r²SCAN+rVV10": -2.84, "PBEsol": -3.66, "HSE06": -2.61, "DD-PBE0": -2.63}, "r²SCAN_lowest_sites": {"cell 1": {"from_its_crystal_eV": 1.55, "charge_correction_in_that_eV": 1.55, "film's_bonds_changed": {"broken": {"Si–C": 1, "Si–N": 2}, "made": {"Si–C": 2, "Si–N": 2, "B–N": 1}}, "neighbours_Å": "N 1.90, N 1.92, N 2.06, N 2.28, N 2.56", "guest's_Bader_charge_e": 1.68, "cell's_moment_μB": 2.0, "guest's_Hirshfeld_moment_μB": 1.87, "highest_filled_level": {"over_the_film's_valence_edge_eV": -1.2, "share_on_the_guest": 0.74}, "lowest_empty_level": {"over_the_film's_valence_edge_eV": 0.22, "share_on_the_guest": 0.66}}, "cell 2": {"charge_correction_in_that_eV": 2.11, "film's_bonds_changed": {"broken": {"B–N": 1}, "made": {"B–N": 2}}, "neighbours_Å": "N 2.09, N 2.16, N 2.18, N 2.22, N 2.50, B 2.52, N 2.55, N 2.74", "guest's_Bader_charge_e": 1.72, "cell's_moment_μB": 2.0, "guest's_Hirshfeld_moment_μB": 1.88, "lowest_empty_level": {"over_the_film's_valence_edge_eV": -0.48, "share_on_the_guest": 0.76}}, "cell 3": {"from_its_crystal_eV": 1.85, "charge_correction_in_that_eV": 2.02, "film's_bonds_changed": {"broken": {"Si–N": 1}, "made": {"Si–N": 2}}, "neighbours_Å": "N 1.89, N 1.98, N 2.09, N 2.10", "guest's_Bader_charge_e": 1.72, "cell's_moment_μB": 2.0, "guest's_Hirshfeld_moment_μB": 1.86, "lowest_empty_level": {"over_the_film's_valence_edge_eV": 0.18, "share_on_the_guest": 0.67}}}}, "+4": {"mean_from_its_crystal_eV": {"r²SCAN": 4.31, "r²SCAN+rVV10": 4.2, "PBEsol": 4.25}, "mean_from_the_free_atom_eV": {"r²SCAN": -0.34, "r²SCAN+rVV10": -0.71, "PBEsol": -1.73, "HSE06": -0.34, "DD-PBE0": -0.33}, "r²SCAN_lowest_sites": {"cell 1": {"from_its_crystal_eV": 4.29, "charge_correction_in_that_eV": 3.1, "film's_bonds_changed": {"broken": {"Si–C": 1, "Si–N": 2}, "made": {"Si–C": 2, "Si–N": 2, "B–N": 1}}, "guest's_Bader_charge_e": 1.88, "cell's_moment_μB": 1.0, "guest's_Hirshfeld_moment_μB": 1.1, "lowest_empty_level": {"over_the_film's_valence_edge_eV": -1.54, "share_on_the_guest": 0.73}}, "cell 2": {"charge_correction_in_that_eV": 3.68, "film's_bonds_changed": {"broken": {"B–C": 1, "B–N": 1}, "made": {"B–N": 2}}, "neighbours_Å": "N 2.11, N 2.13, N 2.13, N 2.27, N 2.47, N 2.49, N 2.56, B 2.61", "guest's_Bader_charge_e": 1.71, "cell's_moment_μB": 3.0, "guest's_Hirshfeld_moment_μB": 1.87, "lowest_empty_level": {"over_the_film's_valence_edge_eV": -1.17, "share_on_the_guest": 0.74}, "atoms_within_3.6_Å_of_the_guest_xyz": "N -1.86 0.04 -0.98; N -0.42 2.05 0.43; N 0.45 1.33 -1.60; N 2.12 -0.28 0.77; N -1.31 -2.01 0.61; N -0.21 -1.61 -1.89; B 1.61 0.63 1.83; N 0.34 0.62 2.46; B 0.59 2.45 -0.62; B -0.62 -0.43 2.50; Si -1.74 -1.70 -1.03; H -2.68 0.42 -0.52; Si -1.22 1.17 -2.20; H 1.19 1.18 -2.29; N -2.05 -0.20 2.18; B 2.38 -1.73 0.63; H 0.39 -2.42 -1.81; N -0.05 -1.73 2.55; B -2.44 -1.37 1.46; Si -0.33 2.19 2.27; B -0.66 -2.78 1.74; N 2.29 1.86 1.65; Si -1.88 2.92 -0.13; Si 3.33 1.12 0.53"}, "cell 3": {"from_its_crystal_eV": 3.71, "charge_correction_in_that_eV": 3.42, "film's_bonds_changed": {"broken": {"B–N": 3}, "made": {"B–N": 2}}, "neighbours_Å": "N 1.72, N 1.86, N 2.13, N 2.29, N 2.40", "guest's_Bader_charge_e": 1.88, "cell's_moment_μB": 1.0, "guest's_Hirshfeld_moment_μB": 1.08, "lowest_empty_level": {"over_the_film's_valence_edge_eV": -0.77, "share_on_the_guest": 0.62}}}}}, "charges_with_no_value": {"+2": "In r²SCAN a hole lies in the film, or in a new bond between its anions, in most or all of the cells."}, "doubts": ["Some of these results are doubtful; see the notes after them."], "notes_on_the_results": {"doubts": ["No lower charge than the stablest was tried.", "At charge 0 in cell 1, the guest binds to or undoes a flaw of the cell's own (C with 3 bonds, N with 4 bonds, Si with 3 bonds, Si with 5 bonds), which may hold some of the charge, and may be rarer in a real film.", "At charge 0 in cell 1, a site that was lower only by the film's own settling was passed over.", "At charge 0 in cell 2, the guest binds to or undoes a flaw of the cell's own (N with 4 bonds), which may hold some of the charge, and may be rarer in a real film.", "At charge 0 in cell 2, a site that was lower only by the film's own settling was passed over.", "At charge 0 in cell 3, the guest binds to or undoes a flaw of the cell's own (B with 4 bonds, N with 4 bonds), which may hold some of the charge, and may be rarer in a real film.", "At charge 0, the cells' sites rank quite differently in PBEsol than in r²SCAN, so the mean there is probably too high, and its levels unsure.", "At charge +1 in cell 1, the guest binds to or undoes a flaw of the cell's own (C with 3 bonds, N with 4 bonds, Si with 3 bonds, Si with 5 bonds), which may hold some of the charge, and may be rarer in a real film.", "At charge +1 in cell 1, a site that was lower only by the film's own settling was passed over.", "At charge +1 in cell 2, in PBEsol, a hole lies in the film, or in a new bond between its anions.", "At charge +1 in cell 2, in r²SCAN, r²SCAN+rVV10, HSE06 and DD-PBE0, much of the spin lies in the film, away from the guest.", "At charge +1 in cell 2, the state in HSE06 and DD-PBE0 has a moment of about 4 μB, but the structure was found with 2.", "At charge +1 in cell 2, the guest binds to or undoes a flaw of the cell's own (N with 2 bonds), which may hold some of the charge, and may be rarer in a real film.", "At charge +1 in cell 2, the film is close to its structure at another charge, which ends 1.93 eV lower in r²SCAN once the guest is taken out, and that gain isn't counted here either.", "At charge +1 in cell 3, the guest binds to or undoes a flaw of the cell's own (B with 4 bonds, N with 4 bonds), which may hold some of the charge, and may be rarer in a real film.", "At charge +1, the cells' sites rank quite differently in PBEsol than in r²SCAN, so the mean there is probably too high, and its levels unsure.", "At charge +3 in cell 1, the guest binds to or undoes a flaw of the cell's own (C with 3 bonds, N with 4 bonds, Si with 3 bonds, Si with 5 bonds), which may hold some of the charge, and may be rarer in a real film.", "At charge +3 in cell 1, a site that was lower only by the film's own settling was passed over.", "At charge +3 in cell 2, the guest binds to or undoes a flaw of the cell's own (N with 2 bonds), which may hold some of the charge, and may be rarer in a real film.", "At charge +3 in cell 2, the film is close to its structure at another charge, which ends 2.02 eV lower in r²SCAN once the guest is taken out, and that gain isn't counted here either.", "At charge +4 in cell 1, the guest binds to or undoes a flaw of the cell's own (C with 3 bonds, N with 4 bonds, Si with 3 bonds, Si with 5 bonds), which may hold some of the charge, and may be rarer in a real film.", "At charge +4 in cell 2, in r²SCAN, r²SCAN+rVV10, PBEsol, HSE06 and DD-PBE0, much of the spin lies in the film, away from the guest.", "At charge +4 in cell 2, the state in r²SCAN, r²SCAN+rVV10, HSE06 and DD-PBE0 has a moment of about 3 μB, but the structure was found with 1.", "At charge +4 in cell 2, the guest binds to or undoes a flaw of the cell's own (N with 2 bonds), which may hold some of the charge, and may be rarer in a real film.", "At charge +4 in cell 2, the film ends 2.02 eV lower in r²SCAN once the guest is taken out again, and that gain isn't counted.", "At charge +4 in cell 3, the guest binds to or undoes a flaw of the cell's own (B with 4 bonds), which may hold some of the charge, and may be rarer in a real film.", "At charge +4, the cells' sites rank quite differently in PBEsol, HSE06 and DD-PBE0 than in r²SCAN, so the mean there is probably too high, and its levels unsure."]}, "run_times": ["the guest's starting places, by geometry alone, 3 runs: 10 to 13 s each on 4 vCPUs (AMD EPYC 9755).", "relaxations with a learned potential, and not DFT, 30 runs (125 atoms): 4 to 24 s each on one shared H100.", "relaxations at each charge, in r²SCAN at the searches' cutoff, in our DFT code, 3 runs (125 atoms): 278 to 313 s each on one H100.", "single points in r²SCAN, then r²SCAN+rVV10, then PBEsol, with the search for lower states, in our DFT code, 18 runs (124 to 125 atoms): 41 to 342 s each on 8 vCPUs (AMD EPYC, AMD EPYC 9755).", "single points in HSE06, then DD-PBE0, with the search for lower states, in our DFT code, 3 runs (124 atoms): 13 to 15 s each on one H200.", "relaxations at each charge, in r²SCAN at the searches' cutoff, in our DFT code, 3 runs (125 atoms): 1,047 to 1,959 s each on 4 vCPUs (AMD EPYC, AMD EPYC 9755).", "relaxations of the film with the guest taken out, in r²SCAN at the searches' cutoff, in our DFT code, 10 runs (124 atoms): 57 to 815 s each on 4 vCPUs (AMD EPYC, AMD EPYC 9755).", "single points in r²SCAN, with the search for lower states, in our DFT code, 10 runs (124 atoms): 52 to 844 s each on 8 vCPUs (AMD EPYC 9755).", "single points in HSE06, then DD-PBE0, with the search for lower states, in our DFT code, 12 runs (125 atoms): 29 to 55 s each on one H100.", "single points in HSE06, then DD-PBE0, with the search for lower states, in our DFT code, 3 runs (125 atoms): 572 to 721 s each on 16 vCPUs (Intel Xeon 6975P-C).", "the free atom in r²SCAN, in our DFT code (1 atoms): 92 s on 8 vCPUs (AMD EPYC).", "the free atom in r²SCAN+rVV10, in our DFT code (1 atoms): 97 s on 8 vCPUs (AMD EPYC).", "the free atom in PBEsol, in our DFT code (1 atoms): 85 s on 8 vCPUs (AMD EPYC).", "the free atom in HSE06, in our DFT code (1 atoms): 114 s on 8 vCPUs (AMD EPYC).", "the free atom in DD-PBE0, in our DFT code (1 atoms): 176 s on 8 vCPUs (AMD EPYC 9755).", "the guest's own crystal, relaxed in r²SCAN, in our DFT code (1 atoms): 15 s on 8 vCPUs (AMD EPYC).", "the guest's own crystal, relaxed in r²SCAN+rVV10, in our DFT code (1 atoms): 14 s on 8 vCPUs (AMD EPYC).", "the guest's own crystal, relaxed in PBEsol, in our DFT code (1 atoms): 9 s on 8 vCPUs (AMD EPYC)."]}